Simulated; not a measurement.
{"formula": "CoPt2Cu", "space_group": "R-3m", "property": "relaxed structure and formation energy", "method": {"name": "r²SCAN", "program": "dft", "known_error": "On magnetic metals in our tests, it missed measured formation enthalpies by 0.08 eV per atom and volumes by 2% on average. Its competing phases and elements may have used any of our builds. Put on one zero, their energies agreed within 0.13 meV per atom in nine of ten, but about one magnetic run in fifty ended in another state."}, "notes": ["A learned potential took the relaxation's first steps, and DFT finished it. No distortion of lower symmetry was looked for, except any that an order of spins or orbitals brings, so the crystal may be unstable against one.", "The values with spin–orbit coupling rest on a further run, with no atom moved and the spins started along c. All the others leave it out.", "The hull is built from a list of measured and predicted phases of these elements, in the same method. Most of those were relaxed by a learned potential and then loosely by DFT, which in a few left the potential's cell as it was.", "In our tests the cohesive energies of 22 transition metals missed by 0.4 eV per atom on average, and a compound carries its elements' errors in proportion.", "The states at the Fermi level are averaged over about 0.1 eV.", "The formation energy is relative to ferromagnetic fcc Co (lower in r²SCAN than its usual form), fcc Pt and fcc Cu.", "r²SCAN puts the magnetic metals Cr, Fe and Co too low in energy beside many of their compounds, so one that has been made can seem unstable, most of all where that element is among its competing phases. In our tests, the formation energies of CoSb, Co₂P, Zr₂Co, HfCo₂, FeGe, FeSi and Cr₃Si lay about 0.1 to 0.2 eV per atom above measured ones, but those of Pt's alloys with Cr or Fe (CrPt₃, FePt, FePt₃ and Fe₃Pt) lay about as far below.", "r²SCAN can give a metal moments that are too large, or that the real one lacks, and can choose the wrong order."], "values": {"formation_energy_eV_per_atom": -0.11, "energy_above_hull_meV_per_atom": 60, "cohesive_energy_eV_per_atom": 5.11, "band_gap_eV": 0.0, "states_at_fermi_level_per_eV_per_atom": 0.75, "unenhanced_sommerfeld_coefficient_mJ_per_K2_per_mol_of_atoms": 1.77, "density_g_per_cm3": 15.71, "volume_Å3_per_atom": 13.55, "magnetic_order": "ferromagnetic", "kind_of_order_is_decided_in_this_method": true, "net_moment_μB_per_formula_unit": 2.43, "formation_energy_with_spin_orbit_eV_per_atom": -0.102, "band_gap_with_spin_orbit_eV": 0.0, "states_at_fermi_level_with_spin_orbit_per_eV_per_atom": 0.74, "dimensions_of_bonding": 3, "is_polar": false, "nearest_neighbours_Å": {"Co–Pt": 2.63, "Pt–Cu": 2.66}, "neighbours": {"Co": "6 Pt at 2.63 Å and 6 Co at 2.71 Å [cuboctahedron]", "Pt": "3 Co at 2.63 Å, 3 Cu at 2.66 Å and 6 Pt at 2.71 Å [cuboctahedron]", "Cu": "6 Pt at 2.66 Å and 6 Cu at 2.71 Å [cuboctahedron]"}, "lowest_mixture_of_other_formulas": [{"formula": "PtCu", "space_group": "R-3m", "share_of_atoms": 0.5, "formation_energy_eV_per_atom": -0.184, "structure_is_from": "the Materials Project"}, {"formula": "CoPt2", "space_group": "I4/mmm", "share_of_atoms": 0.3, "formation_energy_eV_per_atom": -0.152, "structure_is_from": "Alexandria"}, {"formula": "Co3Pt", "space_group": "P6_3/mmc", "share_of_atoms": 0.2, "formation_energy_eV_per_atom": -0.117, "structure_is_from": "the Materials Project"}], "energy_above_that_mixture_meV_per_atom": 51}, "structure": {"cell": {"a": 2.708, "c": 25.597}, "sites": [["Co", "3a", 0, 0, 0], ["Pt", "6c", 0, 0, 0.2509], ["Cu", "3b", 0, 0, 0.5]], "relaxed_in": "r²SCAN", "before_relaxation": {"source": "a calculated one from the Alexandria database", "space_group": "R-3m", "cell": {"a": 2.72, "c": 25.927}, "sites": [["Co", "3a", 0, 0, 0], ["Pt", "6c", 0, 0, 0.2511], ["Cu", "3b", 0, 0, 0.5]]}}, "notes_on_the_results": {"notes": ["The crystal lies 60 meV per atom above another structure of this formula, one from Alexandria in space group P4/mmm. That structure has a formation energy of −0.170 eV per atom and 13.4 Å³ per atom, and is listed with 4 atoms in its primitive cell. On its own mesh of k-points, that structure's gap is zero in r²SCAN."]}, "run_times": {"relaxation_and_ground_state": ["The learned potential PET-OMat, first guess at the structure, which DFT may not use (4 atoms): 12 s on 4 vCPUs (AMD EPYC).", "r²SCAN single point, 9 runs: from 6 s (4 atoms, 169 k-points, spin-polarised) to 49 s (8 atoms, 841 k-points, spin-polarised) on 4 vCPUs, summing to 2.2 min.", "r²SCAN single point, 7 runs (spin-polarised): from 9 s (16 atoms, 196 k-points, light settings) to 70 s (16 atoms, 1,444 k-points) on 16 vCPUs (AMD EPYC), summing to 3.7 min.", "r²SCAN relaxation (4 atoms, 784 k-points, spin-polarised, 4 steps): 23 s on 4 vCPUs (AMD EPYC).", "r²SCAN relaxation, 6 runs (spin-polarised): from 21 s (4 atoms, 4,563 k-points, 4 steps) to 94 s (16 atoms, 1,444 k-points, 4 steps) on 16 vCPUs (AMD EPYC), summing to 4.3 min.", "r²SCAN single point with band energies (4 atoms, 5,776 k-points, bands at 438 k-points, spin-polarised): 24 s on 16 vCPUs (AMD EPYC).", "r²SCAN single point with density of states (4 atoms, 2,646 k-points, spin-polarised): 14 s on 16 vCPUs (AMD EPYC).", "r²SCAN+SOC single point with density of states (4 atoms, 2,646 k-points): 33 s on 16 vCPUs (AMD EPYC).", "Together these used 2.6 vCPU-hours."]}}